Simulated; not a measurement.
{"formula": "BiMg2InO6", "space_group": "R3", "property": "Bader charges", "method": {"name": "r²SCAN, with Bader's analysis of the density", "program": "our DFT code", "known_error": "In our tests on over 100 crystals, our DFT code's and VASP's mean charges of an element differed by 0.01 e in the median, and by about 0.3 e at most, in perchlorates, where our DFT code's match a calculation with all the electrons."}, "notes": ["A Bader charge is not an oxidation state: in a salt it's usually smaller, and in an alloy it also counts how the atoms share the space.", "Our own script averages the atoms' charges, and gives any maximum of the density on a bond between two like atoms of a non-metal or metalloid to those atoms.", "The values leave out spin–orbit coupling.", "The remaining notes are on the crystal's structure and ground state.", "The gap of an oxide of Zn, Cd, In or tetravalent Sn in r²SCAN is often half the real one."], "values": {"mean_charges_e": {"Bi": 2.56, "Mg": 1.76, "In": 1.97, "O": -1.34}, "mean_basin_volumes_Å3": {"Bi": 13.0, "Mg": 4.7, "In": 12.0, "O": 13.9}}, "structure": {"cell": {"a": 5.339, "c": 14.292}, "sites": [["Bi", "3a", 0, 0, 0], ["Mg", "3a", 0, 0, 0.2075], ["Mg", "3a", 0, 0, 0.7063], ["In", "3a", 0, 0, 0.4935], ["O", "9b", 0.0332, 0.3615, 0.2709], ["O", "9b", 0.0457, 0.6826, 0.7693]], "relaxed_in": "r²SCAN", "starting_structure": "a calculated one from the Alexandria database"}, "ground_state": {"method": "r²SCAN", "program": "our DFT code", "energy_above_hull_meV_per_atom": 0, "magnetic_order": "none"}, "run_times": {"this_property": ["Our DFT code, r²SCAN single point with Bader charges (10 atoms, 7×7×7 k-mesh): 18 s on 4 vCPUs (AMD EPYC)."]}}